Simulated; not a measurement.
{"formula": "CsCd4As3", "space_group": "P4/mmm", "property": "spin–orbit splittings at the band edges", "method": {"name": "r²SCAN with spin–orbit coupling", "program": "dft", "known_error": "In our tests on 11 semiconductors with no atom heavier than tellurium, r²SCAN's split-off energies were typically 5% under the measured ones (in Carrier and Wei, arXiv:cond-mat/0403409), while its gaps are usually too narrow, and its spin splittings have had only one test against measurement (Sakano et al., arXiv:1205.3005)."}, "notes": ["The bands, and so the gap, were made self-consistent with spin–orbit coupling, with no atom moved.", "The crystal has an inversion, which with time reversal keeps every level twofold, so no band's spins are split."], "caution": "The crystal's structure or ground state is in some doubt; see the notes after the results.", "structure": {"cell": {"a": 4.498, "c": 10.788}, "sites": [["Cs", "1a", 0, 0, 0], ["Cd", "4i", 0, 0.5, 0.3365], ["As", "1b", 0, 0, 0.5], ["As", "2h", 0.5, 0.5, 0.1981]], "relaxed_in": "r²SCAN+rVV10", "starting_structure": "a measured one from the Crystallography Open Database"}, "values": {"r²SCAN_gap_without_the_coupling_eV": 0.65, "r²SCAN_gap_with_the_coupling_eV": 0.57, "valence_top_at": "Γ", "conduction_bottom_at": "Γ", "valence_split_off_energy_eV": 0.27, "valence_spin_splitting_meV": 0, "valence_spin_splitting_coefficient_α_eV_Å": 0, "conduction_spin_splitting_meV": 0, "conduction_spin_splitting_coefficient_α_eV_Å": 0}, "ground_state": {"method": "r²SCAN+rVV10", "program": "dft", "energy_above_hull_meV_per_atom": 0, "magnetic_order": "none"}, "notes_on_the_results": {"notes": ["Without the coupling, the valence edge at Γ has three levels within 66 meV. With it, the second pair of levels there lies 50 meV lower than the first, and the third 305 meV lower. That fits one threefold level which the crystal field has split, with a split-off energy of 275 meV, though the levels' orbitals weren't examined.", "Without the coupling, the conduction edge isn't a threefold level that lies clear of the other bands, so it gets no split-off energy.", "The remaining notes are on the crystal's structure and ground state.", "An estimate puts this formula's other structure higher. It rests on a stored DFT result in the DFT code's r²SCAN, shifted by a fit to the scale of the DFT code's r²SCAN+rVV10. Only the shift depends on a structure that a learned potential relaxed.", "At its size, the gap in r²SCAN+rVV10 is typically 20 to 40% too narrow, by our tests, and can be under half the real one."]}, "run_times": {"this_property": ["r²SCAN single point, 2 runs (8 atoms): 7 s (75 k-points) and 10 s (196 k-points) on 4 vCPUs (AMD EPYC).", "r²SCAN single point with band energies, 2 runs (8 atoms, 100 k-points): 9 s (bands at 3 k-points) and 19 s (bands at 72 k-points) on 4 vCPUs (AMD EPYC).", "r²SCAN+SOC single point with band energies (8 atoms, 72 k-points, with a search for the band edges over many further k-points): 14 s on 16 vCPUs (AMD EPYC).", "Together these used 6.7 vCPU-minutes."]}}